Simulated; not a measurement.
{"formula": "BaSrPdSi3", "space_group": "Fmmm", "property": "optical response and colour of a metal", "method": {"name": "r²SCAN", "program": "dft", "known_error": "In our tests on 21 metals, its reflectance near 633 nm missed the measured one by 4 percentage points in the median, but by 19 to 28 in copper, TiN and AuAl₂, and in an earlier test by 38 in VN."}, "notes": ["The spectrum is that of independent particles, without local fields or spin–orbit coupling. The free electrons' damping isn't calculated, but taken as 0.1 eV. The transitions between bands are smeared by 0.1 eV, and their lifetimes, which would smooth peaks and dips, are left out.", "A reflectance is a flat surface's at normal incidence, and the colour is that of its mirror reflection in daylight. They and ε are means over polarisations. The film is free-standing and has that mean ε, and the sunlight is AM1.5G. The sphere is far smaller than the wavelength, and a value for a range is a mean over photon energy. The dip is the lowest clear local minimum from 390 to 750 nm, and its place is only rough.", "The lowest plasmon is taken as the first energy at which ε₁ rises through zero with an ε₂ under 2, or under 5 if that zero is sharp. The strongest peak of energy loss can lie far higher. Over 8 eV ε₁ often grazes zero, so the plasmon can be many eV wide, and another zero could have counted. Its energy hasn't been tested against measurement."], "values": {"unscreened_plasma_energy_of_free_electrons_eV": 2.61, "least_unscreened_plasma_energy_over_polarisations_eV": 1.39, "polarisation_of_plasmon_and_onset": "along a", "lowest_plasmon_eV": 12.01, "interband_onset_eV": null, "reflectance_percent": {"450 nm": 36, "550 nm": 32, "633 nm": 37, "650 nm": 39}, "permittivity_at_633_nm": {"ε1": 1.5, "ε2": 7.5}, "dip_in_reflectance": {"wavelength_nm": 500, "reflectance_percent": 32}, "interband_ε2": {"0.5 eV": 36, "0.75 eV": 21, "1 eV": 19, "1.25 eV": 14, "1.5 eV": 15, "2 eV": 7.1, "3 eV": 13, "5 eV": 5.9}, "colour_CIELAB": {"L*": 64, "a*": 6, "b*": -3, "C*": 7}, "sunlight_absorbed_by_an_opaque_piece_percent": 57, "daylight_through_a_10_nm_film_percent": 51, "width_of_hyperbolic_range_eV": 0.0, "absorption_of_a_small_sphere_in_water_um2_per_um3": {"400 to 700 nm": 14, "700 to 1350 nm": 8.1}, "mean_interband_ε2_from_800_to_2500_nm": 19}, "structure": {"cell": {"a": 8.372, "b": 9.574, "c": 14.632}, "sites": [["Ba", "8f", 0.25, 0.25, 0.25], ["Sr", "8h", 0, 0.2469, 0], ["Pd", "8i", 0, 0, 0.1654], ["Si", "8i", 0, 0, 0.3367], ["Si", "16n", 0.2482, 0, 0.4195]], "relaxed_in": "r²SCAN", "starting_structure": "a calculated one from the Open Quantum Materials Database"}, "ground_state": {"method": "r²SCAN", "program": "dft", "energy_above_hull_meV_per_atom": 14, "magnetic_order": "none"}, "notes_on_the_results": {"notes": ["The free electrons' plasma energy is 2.61 eV (3.2 along a, 1.4 along b and 2.8 along c). The plasmon is given for light polarised along a, where the crystal conducts best. That polarisation's ε₁ first rises through zero at 1.06 eV, but with an ε₂ of 18 that is too damped to count as a plasmon. The lowest zero that is sharp, or has little loss, is the plasmon at 12.01 eV.", "Up to 8 eV, the mean ε₂ of the transitions between bands has a local peak of 14 at 3.2 eV. For light polarised along a, the ε₂ of the transitions between bands is already over 1 at 0.3 eV, the lowest energy that is looked at, so no onset is given. A clear window, in which it stays under 1 just above the plasmon, is looked for only where the plasmon lies under 5 eV.", "At 633 nm, by axis, ε is −2.4 + 10i along a, 7.0 + 2.9i along b and −0.26 + 9.3i along c. Depending on the polarisation, it reflects 48% along a, 23% along b and 42% along c, a contrast of 25 points.", "Between 0.5 and 5 eV, a small sphere of it in water absorbs with its most prominent peak at 2.04 eV, where its cross-section for each volume is 16 μm² per μm³ and ε is −1.3 + 9.2i for the polarisation that absorbs most. By 5 eV that cross-section has risen further, to 73. The sphere's plasmon needs ε₁ near −3.5 and a small ε₂.", "From 3.46 eV to 6.07 eV, ε₁ is negative for one polarisation and positive for another, and that is the widest of several such stretches. But to count as hyperbolic it has to be larger in size than ε₂ in both, and no such range is 0.05 eV wide. Within that stretch it comes nearest at 4.21 eV, where ε is −1.7 + 8.8i along a, 3.4 + 8.0i along b and −3.4 + 8.0i along c."]}, "run_times": {"this_property": ["r²SCAN single point with independent-particle optics (12 atoms, 243 k-points, 163 bands, k·p interpolation between the k-points): 2.6 min on 4 vCPUs (AMD EPYC)."]}}